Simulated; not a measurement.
{"formula": "BaZnBe2O4", "space_group": "P-62c", "property": "spin–orbit splittings at the band edges", "method": {"name": "r²SCAN with spin–orbit coupling", "program": "dft", "known_error": "In our tests on 11 semiconductors with no atom heavier than tellurium, r²SCAN's split-off energies were typically 5% under the measured ones (in Carrier and Wei, arXiv:cond-mat/0403409), while its gaps are usually too narrow, and its spin splittings have had only one test against measurement (Sakano et al., arXiv:1205.3005)."}, "notes": ["The bands, and so the gap, were made self-consistent with spin–orbit coupling, with no atom moved.", "The remaining notes are on the crystal's structure and ground state.", "The gap in r²SCAN is typically 20 to 30% too narrow, by our tests."], "structure": {"cell": {"a": 4.922, "c": 9.194}, "sites": [["Ba", "2c", "1/3", "2/3", 0.25], ["Zn", "2a", 0, 0, 0], ["Be", "4f", "1/3", "2/3", 0.574], ["O", "2d", "2/3", "1/3", 0.25], ["O", "6g", 0.3806, 0, 0]], "relaxed_in": "r²SCAN", "starting_structure": "a calculated one, made by putting other elements into a structure from the Materials Project or the Crystallography Open Database and relaxing it with the learned potential PET-OMat"}, "values": {"r²SCAN_gap_without_the_coupling_eV": 3.27, "r²SCAN_gap_with_the_coupling_eV": 3.26, "valence_top_at": "Γ", "conduction_bottom_at": "Γ", "valence_spin_splitting_meV": 0, "valence_spin_splitting_coefficient_α_eV_Å": "under 0.05", "conduction_spin_splitting_meV": 0, "conduction_spin_splitting_coefficient_α_eV_Å": "under 0.05"}, "ground_state": {"method": "r²SCAN", "program": "dft", "energy_above_hull_meV_per_atom": 41, "magnetic_order": "none"}, "notes_on_the_results": {"notes": ["Without the coupling, neither edge is a threefold level that lies clear of the other bands, so no split-off energy is given.", "Spins at the valence edge: the band's two branches lie within 1 meV of each other. Near Γ they have no splitting that is linear in k, or one with a coefficient under 0.05 eV Å. The fit gives about 0.010, which is too small to be resolved here.", "Spins at the conduction edge: the band's two branches lie within 1 meV of each other. Near Γ they have no splitting that is linear in k, or one with a coefficient under 0.05 eV Å."]}, "run_times": {"this_property": ["r²SCAN+SOC single point with band energies (16 atoms, 75 k-points, with a search for the band edges over many further k-points): 29 s on 16 vCPUs (Intel Xeon)."]}}